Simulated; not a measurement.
{"property": "migration barrier of a dopant or an impurity", "host": "Al2O3", "host_structure": "corundum", "guest": "Mn", "defect": "interstitial Mn", "charge": 1, "unpaired_electrons": 0, "choice_of_charge": "A rough first look in r²SCAN tried the charges +3, +2, +1 and 0. This one was taken as the lowest of those over part of the gap. It needn't be the stable one at a given Fermi level.", "definition": "The highest point of the lowest path that was found on which the guest can travel without end in at least one direction, counted from the defect's lowest form (a form is a relaxed local minimum), at a fixed charge and spin. As for diffusion in equilibrium, the path needn't pass through that form, though a guest that starts there has to get out of it first. The guest may take a host atom's site while that atom stays beside it (within 3.3 Å for the lowest form, unless the path has a lower one, and about 4.7 Å on the way, or 0.3 Å more in the larger cell). It leaves out the energy to form the defect, and any trapping at others.", "method": "Plane-wave PAW DFT in our DFT code, on the host's r²SCAN lattice, with the supercell fixed and all atoms free. Forms were relaxed from many starts and joined by climbing-image elastic bands, in r²SCAN at 420 eV, in 80 sites with one mean-value k-point. The search then went on from its low forms and hops in 270 sites with the Γ point. In all it took 259 relaxations and 217 bands in r²SCAN. r²SCAN's barrier is from single points on the deciding structures, at 520 eV with one mean-value k-point. HSE06's adds to each of those the change from r²SCAN to HSE06 in the 80-site cell, where both relaxed the forms and the bands. HSE06 had no search of its own. The barrier has no spin polarisation. Single points at 420 eV, with the searches' k-points, then tested the lowest form and the highest saddle against r²SCAN's triplet and, if that lay under 2.5 eV above, against a start with opposite spins. Warnings about magnetism can come from those. A charged cell has a uniform background, and no correction, which would nearly cancel in a barrier. There is no zero-point, thermal, spin–orbit or added dispersion term.", "known_errors": "Against measured barriers of interstitials, r²SCAN missed 13 in covalent semiconductors, mostly silicon, by 0.11 eV on average (at worst 0.75 too low); 5 of H, Li and He in TiO₂, SnO₂ and In₂O₃ by 0.42 eV on average (at worst 1.15 too low); and 10 loosely measured ones, most in nitrides, by 0.43 eV on average (at worst 1.15 too low). HSE06 did about as well. None was of a halogen or in HfO₂, ZrO₂ or Al₂O₃, and a measured barrier can include trapping or be along a harder direction. The search can miss a lower form or path. A second one, with other random starts and twice the effort, moved 3 of 97 barriers by over 0.1 eV. VASP, on the same structures, came within 0.02 eV of 18 r²SCAN barriers of closed-shell defects in hosts with a gap, on average, and 0.11 at worst.", "doubts": ["Some of these results are doubtful; see the notes after them."], "migration_barrier_eV": {"r2SCAN": 4.37, "HSE06": 4.39}, "r2SCAN_barrier_is_for_travel": "within the (0 0 1) plane", "directions": {"about": "These are r²SCAN's as relaxed, and those by extent count from form A. Directions and planes are in the conventional cell, and stand for their equivalents, which together may span more dimensions than one path does. All but the lowest had a lighter search, and so are upper bounds.", "r2SCAN_barriers_by_extent_of_travel_eV": {"within the (0 0 1) plane": 4.37, "in all three dimensions": 4.53}}, "path": {"about": "Structures and energies here are r²SCAN's as relaxed, before the final single points, and energies count from form A. A letter stands for all of a form's copies by symmetry, and a hop may be taken either way. Up to five of the lowest forms are listed, with those on the path. Other atoms than those named may lie well off their sites.", "forms": {"A": {"r2SCAN_energy_eV": 0.0, "is": "Mn between the sites. Nearest to the guest are 6 O at 2.03 Å and 2 Al at 2.18 Å."}, "B": {"r2SCAN_energy_eV": 1.45, "is": "Mn 0.3 Å from a site of Al, with a displaced Al atom 2.1 Å from it. Nearest to the guest are 6 O at 1.97 to 2.11 Å, 1 Al at 2.10 Å and 1 Al at 2.40 Å."}, "C": {"r2SCAN_energy_eV": 2.89, "is": "Mn on a site of Al, with a displaced Al atom 2.6 Å from it. Nearest to the guest are 6 O at 2.05 to 2.08 Å and 1 Al at 2.51 Å."}, "D": {"r2SCAN_energy_eV": 3.57, "is": "Mn between the sites. Nearest to the guest are 4 O at 1.84 to 2.10 Å and 2 Al at 2.19 to 2.25 Å."}, "E": {"r2SCAN_energy_eV": 3.93, "is": "Mn between the sites, with a displaced Al atom 2.4 Å from it. Nearest to the guest are 2 O at 1.87 to 1.88 Å and 4 O at 2.20 to 2.32 Å."}}, "hops": [{"hop": 1, "between": ["A", "D"], "largest_moves": "Mn by 0.8 Å", "r2SCAN_energies_along_it_eV": [0.0, 0.36, 1.71, 3.57, 3.57]}, {"hop": 2, "between": ["D", "E"], "largest_moves": "Al by 1.5 Å and Mn by 0.6 Å", "r2SCAN_energies_along_it_eV": [3.57, 3.97, 4.37, 4.11, 3.93], "is_the_highest": true}, {"hop": 3, "between": ["E", "B"], "largest_moves": "Mn by 1.4 Å", "r2SCAN_energies_along_it_eV": [3.93, 4.24, 3.65, 1.93, 1.45]}], "a_sequence_of_hops_that_repeats": [1, 2, 3, 3, 2, 1], "at_the_highest_saddle": "Nearest to the guest are 4 O at 1.77 to 2.20 Å."}, "other_spins_with_energies_over_this_lowest_form": [{"unpaired_electrons": 4, "lowest_form_eV": {"r2SCAN": 0.21, "HSE06": 0.01}, "top_of_its_path_eV": {"r2SCAN": 2.69, "HSE06": 2.47}}, {"unpaired_electrons": 2, "lowest_form_eV": {"r2SCAN_in_the_smaller_cell": 0.79}, "top_of_its_path_eV": {"r2SCAN_in_the_smaller_cell": 3.43}}], "r2SCAN_as_relaxed_by_sites_in_the_supercell_eV": {"80": 4.39, "270": 4.37, "80, for the larger cell's form and saddle": 4.39}, "structures": {"about": "The cells are the host's r²SCAN ones. The atoms are those within 4.5 Å of the guest, in Å from it, as r²SCAN relaxed them. The saddle needn't lie beside the lowest form.", "space_group": "R-3c (167)", "conventional_cell_ang": [[4.759, 0.0, 0.0], [-2.379, 4.121, 0.0], [0.0, 0.0, 12.995]], "supercell_ang": [[-7.138, -12.364, 0.0], [-7.138, 12.364, 0.0], [0.0, -8.242, -12.995]], "lowest_form": ["Mn 0.00 0.00 0.00", "O -0.93 1.43 1.10", "O 0.77 1.52 -1.10", "O 0.93 -1.43 -1.10", "O -1.70 -0.09 -1.10", "O -0.77 -1.52 1.10", "O 1.70 0.09 1.10", "Al 0.00 0.00 -2.18", "Al 0.00 0.00 2.18", "Al 2.43 1.39 -0.24", "Al 2.42 -1.41 0.24", "Al -0.02 -2.80 -0.24", "Al 0.01 2.80 0.24", "Al -2.42 1.41 -0.24", "Al -2.43 -1.39 0.25", "O 3.11 -0.12 -1.09", "O -1.66 -2.63 -1.09", "O 1.45 -2.75 1.09", "O 1.66 2.63 1.09", "O -1.45 2.75 -1.09", "O -3.11 0.12 1.09", "O 1.47 -0.02 -3.29", "O -0.75 -1.26 -3.29", "O -0.72 1.28 -3.29", "O 0.72 -1.28 3.29", "O 0.75 1.26 3.29", "O -1.47 0.02 3.29", "Al 2.40 -1.39 -2.41", "Al 0.00 2.78 -2.41", "Al -2.40 -1.39 -2.41", "Al 2.40 1.39 2.42", "Al 0.00 -2.78 2.42", "Al -2.41 1.39 2.42", "O 3.12 -2.65 -1.08", "O 3.85 1.38 1.08", "O 0.73 4.03 -1.08", "O -3.85 -1.38 -1.08", "O -0.73 -4.03 1.08", "O -3.12 2.64 1.08", "O 3.31 2.76 -1.08", "O 4.04 -1.49 1.09", "O 0.73 -4.25 -1.08", "O -0.73 4.25 1.09", "O -4.05 1.49 -1.08", "O -3.31 -2.76 1.09"], "highest_saddle": ["Mn 0.00 0.00 0.00", "O 0.30 -1.24 -1.23", "O -0.68 0.67 1.67", "O 0.26 1.96 -0.70", "O -1.97 0.44 -0.88", "O 1.63 -0.90 1.22", "Al -1.45 -0.94 1.44", "Al 1.13 0.49 -1.90", "Al -1.48 1.97 0.02", "Al 1.06 0.55 2.32", "Al 1.07 -2.39 -0.06", "Al -1.36 -0.96 -2.11", "O -0.43 -2.36 1.39", "O 2.69 0.39 -0.89", "O 1.93 1.89 1.38", "O -0.40 0.46 -3.04", "O -2.13 -2.21 -0.91", "Al 0.99 3.25 0.53", "O -0.67 3.14 1.37", "Al 3.39 -0.87 0.46", "O 2.72 -2.17 -0.83", "O -3.16 -0.95 1.38", "O 0.27 -0.80 3.51", "Al -1.38 1.94 2.77", "Al 1.00 -2.30 2.69", "O -2.86 1.88 1.35", "O 1.84 -0.75 -3.12", "Al 3.38 1.87 0.01", "O 0.26 -3.82 -0.82", "O 1.75 1.80 -3.02", "O -0.68 -2.42 -3.08", "O 0.29 1.78 3.60", "Al 1.01 3.27 -2.14", "Al -3.69 0.49 -1.66", "O -2.33 3.29 -0.82", "O 2.45 3.23 -0.82", "O 1.74 -3.52 1.33", "Al 3.44 -0.90 -2.19", "O -2.31 0.49 3.53", "Al -1.39 -3.66 -1.69", "O -3.01 -0.77 -2.99", "O 2.47 0.50 3.53", "Al -3.71 -2.26 -0.04", "O 4.09 0.60 1.33", "Al -1.36 1.84 -3.82", "Al -3.83 0.56 2.22"]}, "notes_on_the_results": {"doubts": ["At the highest saddle the closed shell isn't the lowest electronic state. With opposite spins free to part, and no net moment, a single point is lower in r²SCAN by 0.60 eV; in HSE06, on r²SCAN's structure in the smaller cell, by 0.48 eV; in HSE06, at its own highest saddle in the smaller cell, by 0.49 eV. In r²SCAN a state with two unpaired electrons is 0.74 eV lower than the closed shell. The barrier as calculated is the closed shell's, and so may be too high, though another hop, which wasn't tested, could limit its fall.", "If the spin changes on the way, to 4 unpaired electrons, the barrier in r²SCAN could be as low as 2.69 eV. The crossing between the spins wasn't calculated.", "If the spin changes on the way, to 4 unpaired electrons, the barrier in HSE06 could be as low as 2.47 eV. The crossing between the spins wasn't calculated.", "If the spin changes on the way, to 2 unpaired electrons, the barrier in r²SCAN in the smaller cell could be as low as 3.43 eV. The crossing between the spins wasn't calculated."]}, "warnings_in_any_run_including_those_set_aside": {"cutoff_below_recommended": "The cutoff of 420 eV is below the recommended 500 eV.", "changed_orbitals": "An atom's p, d or f electrons moved to other orbitals or atoms between two SCF runs.", "neb_electronic_states": "The barrier may be based on energies from two different electronic states.", "neb_end_point": "The first end point has a residual force of 2.57 eV/Å, so the barrier from this end point is underestimated.", "changed_spin": "The magnetic moment of an atom or the cell changed by 0.8 Bohr magnetons between two SCF runs.", "barrier_in_doubt": "The barrier may be inaccurate.", "lost_moment": "An atom or the cell lost its initial magnetic moment.", "changed_order": "The magnetic order differs from the initial order or from that of an earlier SCF run."}, "run_times": ["a first look at one charge, with several r²SCAN relaxations side by side, in our DFT code (81 atoms): 295 s on 16 vCPUs (AMD EPYC).", "a stretch of the search, which is many r²SCAN relaxations and elastic bands, in our DFT code, 9 runs (81 to 271 atoms): 1,703 to 6,583 s each on 16 vCPUs (AMD EPYC, Intel Xeon).", "r²SCAN single point, in our DFT code, 12 runs (81 atoms): 7 to 22 s each on 16 vCPUs (AMD EPYC).", "r²SCAN single point, at the higher cutoff and on the finer mesh, in our DFT code, 8 runs (271 atoms): 46 to 98 s each on 16 vCPUs (AMD EPYC).", "relaxations in r²SCAN and then in HSE06, in our DFT code, 2 runs (81 atoms): 55 to 89 s each on 16 vCPUs (AMD EPYC).", "elastic bands in r²SCAN and then in HSE06, with their ends' relaxations, in our DFT code, 6 runs (81 atoms): 312 to 783 s each on 16 vCPUs (AMD EPYC).", "HSE06 single point, in our DFT code, 2 runs (81 atoms): 41 to 80 s each on 16 vCPUs (AMD EPYC).", "r²SCAN single points that test a closed shell against spin-polarised states, in our DFT code (271 atoms): 314 s on 16 vCPUs (AMD EPYC).", "r²SCAN and HSE06 single points that test a closed shell against spin-polarised states, in our DFT code, 2 runs (81 atoms): 228 to 253 s each on 16 vCPUs (AMD EPYC)."]}